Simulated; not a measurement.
{"formula": "La3MgRh", "space_group": "C2/m", "property": "relaxed structure and formation energy", "method": {"name": "r²SCAN", "program": "dft", "known_error": "On alloys and other crystals with few anions or none in our tests, it missed measured formation enthalpies by 0.05 eV per atom and volumes by 1.5% on average. Its competing phases and elements may have used any of our builds. Put on one zero, their energies agreed within 0.13 meV per atom in nine of ten, but about one magnetic run in fifty ended in another state."}, "notes": ["A learned potential took the relaxation's first steps, and DFT finished it. No distortion of lower symmetry was looked for, except any that an order of spins or orbitals brings, so the crystal may be unstable against one.", "The hull is built from a list of measured and predicted phases of these elements, in the same method. Most of those were relaxed by a learned potential and then loosely by DFT, which in a few left the potential's cell as it was.", "In our tests the cohesive energies of 22 transition metals missed by 0.4 eV per atom on average, and a compound carries its elements' errors in proportion.", "The states at the Fermi level are averaged over about 0.1 eV.", "A label such as La1 counts that element's sites, in the structure's order.", "The formation energy is relative to double hcp La, hcp Mg and fcc Rh.", "Our list of phases has no other structure of this formula, so none was compared."], "values": {"formation_energy_eV_per_atom": -0.38, "energy_above_hull_meV_per_atom": 57, "cohesive_energy_eV_per_atom": 4.17, "band_gap_eV": 0.0, "states_at_fermi_level_per_eV_per_atom": 0.86, "unenhanced_sommerfeld_coefficient_mJ_per_K2_per_mol_of_atoms": 2.03, "density_g_per_cm3": 6.01, "volume_Å3_per_atom": 30.07, "magnetic_order": "none", "dimensions_of_bonding": 3, "is_polar": false, "nearest_neighbours_Å": {"La–Rh": 2.85, "Mg–Mg": 2.94}, "neighbours": {"La1": "2 Rh at 2.89 Å (88° apart), 5 La (1 at 3.44, 2 at 3.56 and 2 at 3.70 Å) and 2 Mg at 3.56 Å", "La2": "2 Rh at 2.85 Å (66° apart), 4 Mg (2 at 3.47 and 2 at 3.79 Å) and 5 La at 3.55 to 3.70 Å", "La3": "4 Rh (2 at 3.09 and 2 at 3.47 Å), 6 La at 3.44 to 3.81 Å and 2 Mg at 3.61 Å", "Mg": "1 Mg at 2.94 Å and 8 La at 3.47 to 3.79 Å", "Rh": "8 La (6 at 2.85 to 3.09 and 2 at 3.47 Å) and 1 Rh at 3.09 Å"}, "lowest_mixture_of_other_formulas": [{"formula": "La15Mg2Rh5", "space_group": "R3m", "share_of_atoms": 0.8, "formation_energy_eV_per_atom": -0.475, "structure_is_by_analogy": true}, {"formula": "LaMg3", "space_group": "Fm-3m", "share_of_atoms": 0.145, "formation_energy_eV_per_atom": -0.152, "structure_is_from": "the Materials Project"}, {"formula": "LaMgRh", "space_group": "Pnma", "share_of_atoms": 0.054, "formation_energy_eV_per_atom": -0.62, "structure_is_from": "the Materials Project"}], "energy_above_that_mixture_meV_per_atom": 57}, "structure": {"cell": {"a": 10.655, "b": 7.122, "c": 9.422, "beta": 122.74}, "sites": [["La", "4i", 0.0833, 0, 0.7561], ["La", "4i", 0.3079, 0, 0.2058], ["La", "4i", 0.2974, 0, 0.5841], ["Mg", "4g", 0, 0.2938, 0], ["Rh", "4h", 0, 0.2831, 0.5]], "relaxed_in": "r²SCAN", "before_relaxation": {"source": "a calculated one from the Alexandria database", "space_group": "C2/m", "cell": {"a": 10.508, "b": 7.055, "c": 9.468, "beta": 121.3}, "sites": [["La", "4i", 0.0758, 0, 0.7564], ["La", "4i", 0.3026, 0, 0.2049], ["La", "4i", 0.3027, 0, 0.5942], ["Mg", "4g", 0, 0.2942, 0], ["Rh", "4h", 0, 0.2802, 0.5]]}}, "notes_on_the_results": {"notes": ["No lower state came from starting with parallel or opposed spins."]}, "run_times": {"relaxation_and_ground_state": ["The learned potential PET-MAD, first guess at the structure, which DFT may not use (10 atoms): 9 s on 4 vCPUs (AMD EPYC).", "r²SCAN single point, 3 runs (10 atoms): from 20 s (120 k-points, light settings) to 30 s (45 k-points, spin-polarised) on 4 vCPUs (AMD EPYC), summing to 71 s.", "r²SCAN single point, 9 runs: from 11 s (10 atoms, 120 k-points, spin-polarised, light settings) to 69 s (20 atoms, 64 k-points, spin-polarised, light settings) on 16 vCPUs (AMD EPYC), summing to 4.0 min.", "r²SCAN relaxation (10 atoms, 144 k-points, 8 steps): 28 s on 16 vCPUs (AMD EPYC).", "r²SCAN single point with band energies (10 atoms, 144 k-points, bands at 216 k-points): 20 s on 16 vCPUs (AMD EPYC).", "Together these used 82 vCPU-minutes."]}}